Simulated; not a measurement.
{"series": "Ions by the loss of hfac from Si(hfac)X3, in the gas", "what_changes": "the ligand X", "about": "These values are gathered from the members' own records, and the series may have further members that aren't given here. A pair of members is compared in the methods that have both. The methods disagree on it if two put it in opposite orders, each by more than any stated margin, and it's otherwise too close to tell if one is within that margin. Signs are counted likewise. A percentage is null where the mean size is within the margin. Agreement between methods doesn't show that they're right.", "quantities": [{"quantity": "the threshold at 0 K of dissociative attachment, with the electron on what is lost, in eV", "methods_and_checks": ["A threshold is the least energy that an electron has to bring for the parts at rest, with no barrier or resonance calculated, and a negative one means that the step gives out energy. Single points in PySCF, in a triple-zeta basis with diffuse functions (quadruple zeta for CCSD(T)), on ωB97X-D3(BJ) structures, with a shared spin–orbit shift and, unless the value is vertical, zero-point energy. A member may never have been made. Each ion has the lowest form that any start reached. Other isomers weren't searched for, and may lie lower. Thresholds of attachment aren't checked against measurements."], "members": [{"member": "e⁻ + SiH3(hfac) → SiH3 + hfac⁻ (X = H)", "ωB97M-V": 0.18, "PBE0-D3(BJ)": -0.04, "r²SCAN-D4": -0.16, "B2GP-PLYP-D3(BJ)": 0.11}, {"member": "e⁻ + SiMe3(hfac) → SiMe3 + hfac⁻ (X = Me)", "ωB97M-V": 0.71, "PBE0-D3(BJ)": 0.42, "r²SCAN-D4": 0.34, "B2GP-PLYP-D3(BJ)": 0.58}, {"member": "e⁻ + SiF3(hfac) → SiF3 + hfac⁻ (X = F)", "ωB97M-V": 0.71, "PBE0-D3(BJ)": 0.46, "r²SCAN-D4": 0.41, "B2GP-PLYP-D3(BJ)": 0.58}, {"member": "e⁻ + SiCl3(hfac) → SiCl3 + hfac⁻ (X = Cl)", "ωB97M-V": 0.29, "PBE0-D3(BJ)": 0.0, "r²SCAN-D4": -0.1, "B2GP-PLYP-D3(BJ)": 0.19}], "agreement": {"margin": 0.05, "all methods": {"on_each_member's_sign": {"agree": 2, "disagree": 2}, "on_each_pair's_order": {"agree": 4, "disagree": 0, "too_close_to_tell": 2}}, "PBE0-D3(BJ) against ωB97M-V": {"on_each_member's_sign": {"agree": 2, "disagree": 0, "too_close_to_tell": 2}, "on_each_pair's_order": {"agree": 4, "disagree": 0, "too_close_to_tell": 2}, "mean_difference": -0.262, "mean_absolute_difference_as_percent_of_the_mean_size": 55.6, "mean_absolute_difference_in_changes_between_members_as_percent_of_their_mean_size": 12.4}, "r²SCAN-D4 against ωB97M-V": {"on_each_member's_sign": {"agree": 2, "disagree": 2}, "on_each_pair's_order": {"agree": 5, "disagree": 0, "too_close_to_tell": 1}, "mean_difference": -0.35, "mean_absolute_difference_as_percent_of_the_mean_size": 74.1, "mean_absolute_difference_in_changes_between_members_as_percent_of_their_mean_size": 14.9}, "B2GP-PLYP-D3(BJ) against ωB97M-V": {"on_each_member's_sign": {"agree": 4, "disagree": 0}, "on_each_pair's_order": {"agree": 5, "disagree": 0, "too_close_to_tell": 1}, "mean_difference": -0.107, "mean_absolute_difference_as_percent_of_the_mean_size": 22.8, "mean_absolute_difference_in_changes_between_members_as_percent_of_their_mean_size": 10.4}}}, {"quantity": "the threshold at 0 K of dissociative ionisation, in eV", "methods_and_checks": ["A threshold is the least energy that an electron has to bring for the parts at rest, with no barrier or resonance calculated, and a negative one means that the step gives out energy. Single points in PySCF, in a triple-zeta basis with diffuse functions (quadruple zeta for CCSD(T)), on ωB97X-D3(BJ) structures, with a shared spin–orbit shift and, unless the value is vertical, zero-point energy. A member may never have been made. Each ion has the lowest form that any start reached. Other isomers weren't searched for, and may lie lower. The check that follows covers only the members that are marked as within it. On 16 measured thresholds of dissociative ionisation (of halomethanes, three hydrides and three carbonyls), ωB97M-V is off by a mean of 0.25 eV (2.1%), which passes the limit of 3% that was set beforehand, as do its trends."], "members": [{"member": "e⁻ + SiH3(hfac) → SiH3⁺ + hfac + 2 e⁻ (X = H)", "ωB97M-V": 12.15, "PBE0-D3(BJ)": 12.17, "r²SCAN-D4": 12.2, "B2GP-PLYP-D3(BJ)": 12.3}, {"member": "e⁻ + SiMe3(hfac) → SiMe3⁺ + hfac + 2 e⁻ (X = Me)", "ωB97M-V": 10.76, "PBE0-D3(BJ)": 10.65, "r²SCAN-D4": 10.65, "B2GP-PLYP-D3(BJ)": 10.92}, {"member": "e⁻ + SiF3(hfac) → SiF3⁺ + hfac + 2 e⁻ (X = F)", "ωB97M-V": 13.72, "PBE0-D3(BJ)": 13.69, "r²SCAN-D4": 13.67, "B2GP-PLYP-D3(BJ)": 13.86}, {"member": "e⁻ + SiCl3(hfac) → SiCl3⁺ + hfac + 2 e⁻ (X = Cl)", "ωB97M-V": 12.05, "PBE0-D3(BJ)": 11.94, "r²SCAN-D4": 11.89, "B2GP-PLYP-D3(BJ)": 12.2}], "agreement": {"margin": 0.05, "all methods": {"on_each_member's_sign": {"agree": 4, "disagree": 0}, "on_each_pair's_order": {"agree": 6, "disagree": 0}}, "PBE0-D3(BJ) against ωB97M-V": {"on_each_member's_sign": {"agree": 4, "disagree": 0}, "on_each_pair's_order": {"agree": 6, "disagree": 0}, "mean_difference": -0.0575, "mean_absolute_difference_as_percent_of_the_mean_size": 0.6, "mean_absolute_difference_in_changes_between_members_as_percent_of_their_mean_size": 5.2}, "r²SCAN-D4 against ωB97M-V": {"on_each_member's_sign": {"agree": 4, "disagree": 0}, "on_each_pair's_order": {"agree": 6, "disagree": 0}, "mean_difference": -0.0675, "mean_absolute_difference_as_percent_of_the_mean_size": 0.8, "mean_absolute_difference_in_changes_between_members_as_percent_of_their_mean_size": 7.7}, "B2GP-PLYP-D3(BJ) against ωB97M-V": {"on_each_member's_sign": {"agree": 4, "disagree": 0}, "on_each_pair's_order": {"agree": 6, "disagree": 0}, "mean_difference": 0.15, "mean_absolute_difference_as_percent_of_the_mean_size": 1.2, "mean_absolute_difference_in_changes_between_members_as_percent_of_their_mean_size": 0.7}}}, {"quantity": "the threshold at 0 K of dissociative attachment, with the electron on what remains, in eV", "methods_and_checks": ["A threshold is the least energy that an electron has to bring for the parts at rest, with no barrier or resonance calculated, and a negative one means that the step gives out energy. Single points in PySCF, in a triple-zeta basis with diffuse functions (quadruple zeta for CCSD(T)), on ωB97X-D3(BJ) structures, with a shared spin–orbit shift and, unless the value is vertical, zero-point energy. A member may never have been made. Each ion has the lowest form that any start reached. Other isomers weren't searched for, and may lie lower. Thresholds of attachment aren't checked against measurements."], "members": [{"member": "e⁻ + SiH3(hfac) → SiH3⁻ + hfac (X = H)", "ωB97M-V": 2.73, "PBE0-D3(BJ)": 2.63, "r²SCAN-D4": 2.59, "B2GP-PLYP-D3(BJ)": 3.04}, {"member": "e⁻ + SiMe3(hfac) → SiMe3⁻ + hfac (X = Me)", "ωB97M-V": 3.79, "PBE0-D3(BJ)": 3.7, "r²SCAN-D4": 3.67, "B2GP-PLYP-D3(BJ)": 3.98}, {"member": "e⁻ + SiF3(hfac) → SiF3⁻ + hfac (X = F)", "ωB97M-V": 2.17, "PBE0-D3(BJ)": 2.16, "r²SCAN-D4": 2.26, "B2GP-PLYP-D3(BJ)": 2.45}, {"member": "e⁻ + SiCl3(hfac) → SiCl3⁻ + hfac (X = Cl)", "ωB97M-V": 1.27, "PBE0-D3(BJ)": 1.2, "r²SCAN-D4": 1.22, "B2GP-PLYP-D3(BJ)": 1.52}], "agreement": {"margin": 0.05, "all methods": {"on_each_member's_sign": {"agree": 4, "disagree": 0}, "on_each_pair's_order": {"agree": 6, "disagree": 0}}, "PBE0-D3(BJ) against ωB97M-V": {"on_each_member's_sign": {"agree": 4, "disagree": 0}, "on_each_pair's_order": {"agree": 6, "disagree": 0}, "mean_difference": -0.0675, "mean_absolute_difference_as_percent_of_the_mean_size": 2.7, "mean_absolute_difference_in_changes_between_members_as_percent_of_their_mean_size": 3.6}, "r²SCAN-D4 against ωB97M-V": {"on_each_member's_sign": {"agree": 4, "disagree": 0}, "on_each_pair's_order": {"agree": 6, "disagree": 0}, "mean_difference": -0.055, "mean_absolute_difference_as_percent_of_the_mean_size": 4.0, "mean_absolute_difference_in_changes_between_members_as_percent_of_their_mean_size": 9.4}, "B2GP-PLYP-D3(BJ) against ωB97M-V": {"on_each_member's_sign": {"agree": 4, "disagree": 0}, "on_each_pair's_order": {"agree": 6, "disagree": 0}, "mean_difference": 0.258, "mean_absolute_difference_as_percent_of_the_mean_size": 10.3, "mean_absolute_difference_in_changes_between_members_as_percent_of_their_mean_size": 4.8}}}]}